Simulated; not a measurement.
{"formula": "HfMoGa6", "space_group": "P4/mmm", "property": "plasma frequency and Fermi velocity", "method": {"name": "r²SCAN", "program": "The DFT code and BoltzTraP2 26.3.1", "known_error": "In our tests on 28 metals, its plasma frequencies missed the measured ones by 13% in the median and were mostly too high, most of all in the magnets Fe and FeSn, at 1.7 and 2.6 times the measured."}, "notes": ["BoltzTraP2 interpolated the bands from 525 irreducible k-points. The sums over the Fermi surface are at 300 K, without spin–orbit coupling. The plasma frequency is Drude's, unscreened. All electrons are taken to have one mean free path λ, which isn't calculated. Correlations that make electrons heavier are left out.", "These are the figures of the magnetic order that is given, and can change much with that order."], "caution": "The crystal's structure or ground state is in some doubt; see the notes after the results.", "values": {"plasma_frequency_eV": 3.09, "rms_fermi_velocity_1e5_m_per_s": 4.19, "resistivity_times_mean_free_path_1e-16_ohm_m2": 24.6, "lowest_plasma_frequency_eV": 2.68, "highest_plasma_frequency_eV": 3.27, "resistivity_times_mean_free_path_along_best_axis_1e-16_ohm_m2": 22.9, "resistivity_times_mean_free_path_along_worst_axis_1e-16_ohm_m2": 28.8, "spin_polarisation_of_current_percent": 8}, "structure": {"cell": {"a": 3.804, "c": 8.734}, "sites": [["Hf", "1a", 0, 0, 0], ["Mo", "1d", 0.5, 0.5, 0.5], ["Ga", "1b", 0, 0, 0.5], ["Ga", "1c", 0.5, 0.5, 0], ["Ga", "4i", 0, 0.5, 0.2559]], "relaxed_in": "r²SCAN", "starting_structure": "a calculated one, made by putting other elements into a structure from the Materials Project or the Crystallography Open Database and relaxing it with the learned potential PET-OMat"}, "ground_state": {"method": "r²SCAN", "program": "dft", "energy_above_hull_meV_per_atom": 50, "magnetic_order": "ferromagnetic"}, "notes_on_the_results": {"notes": ["The plasma frequency is 3.27 eV in the ab plane and 2.68 along c, with a root mean square of 3.09.", "The resistivity times λ is 22.9 × 10⁻¹⁶ Ω m² in the ab plane and 28.8 along c, with a harmonic mean of 24.6.", "The mean plasma frequency is 2.27 eV for the majority spin and 2.09 eV for the minority spin, which add in squares. In these sums the two spins have 0.20 and 0.13 states per eV and atom, with root-mean-square velocities of 3.93 and 4.58 × 10⁵ m/s. With one relaxation time, the current's spin polarisation is 8%, in favour of the majority spin.", "The remaining notes are on the crystal's structure and ground state.", "DFT often gives a metal weak moments that the real one lacks, so this one's may not be real."]}, "run_times": {"this_property": ["r²SCAN single point with band energies, 7 runs (16 atoms, 400 k-points, spin-polarised): from 28 s (bands at 38 k-points) to 92 s (bands at 320 k-points) on 16 vCPUs (AMD EPYC), summing to 7.5 min.", "BoltzTraP2, band interpolation and Boltzmann transport, 4 runs (16 atoms, 11 bands): from 5 s (38 irreducible k-points) to 7 s (525 irreducible k-points) on 4 vCPUs (AMD EPYC), summing to 23 s.", "Together these used 2.0 vCPU-hours."]}}